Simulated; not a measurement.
{"formula": "Sr4SbAs2", "space_group": "I-42d", "property": "optical response and colour of a metal", "method": {"name": "r²SCAN+rVV10", "program": "dft", "known_error": "In our tests on 21 metals, its reflectance near 633 nm missed the measured one by 4 percentage points in the median, but by 19 to 28 in copper, TiN and AuAl₂, and in an earlier test by 38 in VN."}, "notes": ["The spectrum is that of independent particles, without local fields or spin–orbit coupling. The free electrons' damping isn't calculated, but taken as 0.1 eV. The transitions between bands are smeared by 0.1 eV, and their lifetimes, which would smooth peaks and dips, are left out.", "A reflectance is a flat surface's at normal incidence, and the colour is that of its mirror reflection in daylight. They and ε are means over polarisations. The film is free-standing and has that mean ε, and the sunlight is AM1.5G. The sphere is far smaller than the wavelength, and a value for a range is a mean over photon energy.", "The lowest plasmon is taken as the first energy at which ε₁ rises through zero with an ε₂ under 2, or under 5 if that zero is sharp. The strongest peak of energy loss can lie far higher. Over 8 eV ε₁ often grazes zero, so the plasmon can be many eV wide, and another zero could have counted. Its energy hasn't been tested against measurement."], "structure": {"cell": {"a": 9.634, "c": 9.531}, "sites": [["Sr", "16e", 0.0726, 0.1742, 0.311], ["Sb", "4a", 0, 0, 0], ["As", "8d", 0.374, 0.25, 0.125]], "relaxed_in": "r²SCAN+rVV10", "starting_structure": "a calculated one from the Alexandria database"}, "values": {"unscreened_plasma_energy_of_free_electrons_eV": 1.66, "polarisation_of_plasmon_and_onset": "none, as they are those of the mean ε", "lowest_plasmon_eV": 12.64, "interband_onset_eV": null, "reflectance_percent": {"450 nm": 38, "550 nm": 25, "633 nm": 18, "650 nm": 17}, "permittivity_at_633_nm": {"ε1": 6.1, "ε2": 0.22}, "interband_ε2": {"0.5 eV": 27, "0.75 eV": 8.2, "1 eV": 7.7, "1.25 eV": 3.1, "1.5 eV": 1.2, "2 eV": 0.17, "3 eV": 10, "5 eV": 9.0}, "colour_CIELAB": {"L*": 57, "a*": -3, "b*": -17, "C*": 17}, "sunlight_absorbed_by_an_opaque_piece_percent": 71, "daylight_through_a_10_nm_film_percent": 78, "width_of_hyperbolic_range_eV": 0.0, "absorption_of_a_small_sphere_in_water_um2_per_um3": {"400 to 700 nm": 5.3, "700 to 1350 nm": 12}, "mean_interband_ε2_from_800_to_2500_nm": 7.1}, "ground_state": {"method": "r²SCAN+rVV10", "program": "dft", "energy_above_hull_meV_per_atom": 56, "magnetic_order": "none"}, "notes_on_the_results": {"notes": ["The free electrons' plasma energy is 1.66 eV (1.7 across c and 1.6 along c). The mean ε₁ first rises through zero at 0.24 eV, but with an ε₂ of 61 that is too damped to count as a plasmon. The lowest zero that is sharp, or has little loss, is the plasmon at 12.64 eV.", "Up to 8 eV, the mean ε₂ of the transitions between bands has local peaks of 11 at 2.9 eV and 9.7 at 4.9 eV. It is already over 1 at 0.3 eV, the lowest energy that is looked at, so no onset is given. But it falls under 1 higher up. Counting only energies below 5 eV, it stays there longest from 1.53 eV, and that stretch ends at 2.37 eV. A clear window, in which it stays under 1 just above the plasmon, is looked for only where the plasmon lies under 5 eV.", "Between 0.5 and 5 eV, a small sphere of it in water absorbs with its most prominent peak at 1.20 eV, where its cross-section for each volume is 24 μm² per μm³ and ε is −1.1 + 3.5i. By 5 eV that cross-section has risen further, to 47. The sphere's plasmon needs ε₁ near −3.5 and a small ε₂."]}, "run_times": {"this_property": ["r²SCAN+rVV10 single point with independent-particle optics (14 atoms, 192 k-points, 245 bands, k·p interpolation between the k-points): 77 s on 16 vCPUs (Intel Xeon)."]}}